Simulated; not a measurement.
{"formula": "CaTaO2N", "space_group": "Pmc2_1", "property": "band gap under pressure", "method": {"name": "r²SCAN, from cells of slightly less and more volume with the shape and atoms relaxed, at 0 K", "program": "dft", "known_error": "In our tests of r²SCAN on nine mostly stiff crystals without moments, the gap's dE/d ln V was on average 1.0 eV from the measured one and its dE/dP 7 meV per GPa, though a soft crystal's error per GPa can be many times that."}, "notes": ["The slopes leave out spin–orbit coupling, which can change them.", "The remaining notes are on the crystal's structure and ground state.", "The gap in r²SCAN is typically 20 to 30% too narrow, by our tests."], "caution": "Some of these results are doubtful; see the notes after them.", "values": {"gap_slope_with_pressure_meV_per_GPa": null, "gap_slope_with_log_volume_eV": null, "least_direct_gap_slope_with_log_volume_eV": null, "hydrostatic_bulk_modulus_GPa": 168}, "structure": {"cell": {"a": 7.788, "b": 5.559, "c": 5.667}, "sites": [["Ca", "2a", 0, 0.2352, 0], ["Ca", "2b", 0.5, 0.2565, 0.0825], ["Ta", "4c", 0.2543, 0.2645, 0.5469], ["O", "2a", 0, 0.329, 0.5475], ["O", "2b", 0.5, 0.1531, 0.5026], ["O", "4c", 0.2034, 0.0378, 0.2348], ["N", "4c", 0.2953, 0.4643, 0.8154]], "relaxed_in": "r²SCAN", "starting_structure": "a calculated one from the Materials Project"}, "ground_state": {"method": "r²SCAN", "program": "dft", "energy_above_hull_meV_per_atom": 1, "band_gap_eV": 2.01, "band_gap_with_spin_orbit_eV": 1.96, "magnetic_order": "none"}, "notes_on_the_results": {"notes": ["With 2% less and more volume (steps of 0.02 in ln V), and the shape and atoms relaxed, the pressure changes by +3.60 and −3.13 GPa, which is a bulk modulus of 168 GPa. Each 1% of volume changes a by 0.26%, b by 0.36% and c by 0.38%.", "The r²SCAN gap changes by −78 meV when squeezed and by +107 meV when stretched. Those make no single slope. The squeezed side alone gives a dE/d ln V of 3.92 eV and the stretched side 5.33, and neither counts as a result.", "The least direct gap changes by −93 meV when squeezed and by +120 meV when stretched. Those make no single slope. The squeezed side alone gives a dE/d ln V of 4.64 eV and the stretched side 6.02, and neither counts as a result.", "The remaining notes are on the crystal's structure and ground state.", "Learned potentials relaxed some other structures of this formula and put them higher, and DFT didn't calculate them, so one may still be lower."]}, "run_times": {"this_property": ["r²SCAN relaxation in a fixed cell, 8 runs (20 atoms, 150 k-points): from 25 s (4 steps) to 48 s (6 steps) on 16 vCPUs (AMD EPYC), summing to 4.4 min.", "r²SCAN single point with band energies, 3 runs (20 atoms, 36 k-points): from 13 s (bands at 48 k-points) to 16 s (bands at 61 k-points) on 16 vCPUs (AMD EPYC), summing to 44 s.", "Together these used 82 vCPU-minutes."]}}